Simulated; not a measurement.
{"formula": "RbVO2(IO3)2", "space_group": "P-1", "property": "band gap", "method": {"name": "HSE06, without phonons or spin–orbit coupling, but for the values that name the coupling", "program": "dft"}, "notes": ["HSE06's band edges were sought on its k-mesh, at points where the ground state's bands lie at or near their edges, and where its own levels pointed to a narrower gap. So a place that symmetry doesn't fix is usually taken from those bands, and is only rough.", "The change that spin–orbit coupling makes to the gap is from HSE06 made self-consistent with it.", "Coordinates of k are in the reciprocal axes of the conventional cell."], "values": {"band_gap_eV": 4.25, "gap_type": "indirect", "valence_top_at": "near k = (0.24, −0.2, 0.13)", "conduction_bottom_at": "Γ", "least_direct_gap_eV": 4.28, "least_direct_gap_at": "zone-boundary point k = (0, 0.5, 0.5)", "band_gap_with_spin_orbit_eV": 4.23, "least_direct_gap_with_spin_orbit_eV": 4.27}, "structure": {"cell": {"a": 5.257, "b": 8.072, "c": 9.783, "alpha": 71.81, "beta": 91.01, "gamma": 88.88}, "sites": [["Rb", "2i", 0.2375, 0.3059, 0.4163], ["V", "2i", 0.2641, 0.8658, 0.8025], ["I", "2i", 0.1781, 0.3523, 0.9413], ["I", "2i", 0.2439, 0.8685, 0.2673], ["O", "2i", 0.0131, 0.0289, 0.6595], ["O", "2i", 0.0688, 0.1745, 0.1006], ["O", "2i", 0.1279, 0.5369, 0.1133], ["O", "2i", 0.1774, 0.2353, 0.8097], ["O", "2i", 0.2782, 0.6718, 0.4137], ["O", "2i", 0.304, 0.684, 0.7661], ["O", "2i", 0.424, 0.85, 0.9509], ["O", "2i", 0.5016, 0.0103, 0.671]], "relaxed_in": "r²SCAN", "starting_structure": "a measured one from the Crystallography Open Database"}, "ground_state": {"method": "r²SCAN", "program": "dft", "energy_above_hull_meV_per_atom": 0, "band_gap_eV": 3.1, "band_gap_with_spin_orbit_eV": 3.09, "magnetic_order": "none"}, "notes_on_the_results": {"on_the_method": {"known_error": "In our tests on 35 oxides of early transition metals to which it gave over 4 eV, HSE06's gap was always wider than the measured one, mostly an edge of absorption, by 1.0 eV on average."}}, "run_times": {"this_property": ["HSE06 single point with band energies, 2 runs (24 atoms): 38 s (12 k-points, bands at 2 k-points) and 46 s (18 k-points, bands at 8 k-points) on 16 vCPUs (AMD EPYC).", "HSE06+SOC single point with band energies (24 atoms, 12 k-points, bands at 2 k-points): 2.3 min on 32 vCPUs (AMD EPYC).", "Together these used 95 vCPU-minutes."]}}